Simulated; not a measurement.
{"material": "Hg₀.₀₆₂₅Cd₀.₉₃₇₅S/AlAs₀.₃₇₅Sb₀.₆₂₅ on InP(110)", "family": "junctions between semiconductors of different families", "design": {"substrate": "InP", "face": "110", "first": "Hg0.0625Cd0.9375S", "second": "AlAs0.375Sb0.625"}, "junction": "Hg₀.₀₆₂₅Cd₀.₉₃₇₅S/AlAs₀.₃₇₅Sb₀.₆₂₅ on InP(110)", "substrate": "InP", "face": "110", "method": "VASP. Each layer is strained to the substrate's lattice and relaxed in r²SCAN+rVV10. Its band edges are HSE06's, plus the shift that spin–orbit coupling gives the valence edge in r²SCAN. A superlattice of the two, relaxed in r²SCAN, lines them up. An alloy's conduction edge is the centre of its lowest unfolded valley. Its valence edge comes from the centre of its cell's three top levels, split again by the standard three-band formula, with its parents' calculated splitting under this strain and the cell's own strength of spin–orbit coupling.", "check_against_measurements": {"summary": "Against 14 measured junctions between families, the barrier for holes missed by 0.38 eV on average and by up to 0.75. Ten have germanium or its tin alloy as one side, six of them from one laboratory, and all ten steps came out too large in size. Only two join a III–V to a II–VI, and both came out about 0.2 eV too small. The other two, with silicon and copper chloride, came out 0.6 eV too small, and silicon-rich layers were left out of these rules after that was seen. Ten were measured on (001), where the offset depends on the interface's make-up, and all were calculated on (110). Barriers for electrons missed by 0.34 on average, their changes were no better than predicting none, and the gaps weren't scored.", "properties": {"barrier for holes": {"bar": "missed, with values 0.38 eV off on average against a bar of 0.34, though its error in a change is 0.17 where predicting no change has 0.49", "least_change_taken_as_resolved": "0.65 eV"}}, "failed": {"barrier for electrons": "an error in a change of 0.34 eV, against a bar of 0.17 and 0.33 for predicting no change"}}, "limits": "The atoms are at rest and the interfaces abrupt. Each layer is taken as coherent and uniform, whether or not it could be grown so. This method's gaps are mostly too small, by up to about 0.3 eV in cubic III–V compounds, 0.5 in cubic II–VI ones and 0.9 in ZnO, so it can close a narrow gap that is really open. Real interfaces between families mix and dope each other, which is left out. Against the centre of the top levels in cells of 256 atoms, in r²SCAN without spin–orbit coupling, an alloy's valence edge was mostly within 0.04 eV, but up to 0.12 too low in alloys of very unlike anions, whose highest, partly localised level lay up to 0.18 above it. The small cell also mixes the valleys, so the conduction edge can lie 0.3 eV above the cell's lowest level, and is then uncertain by about 0.1.", "definition": "A barrier is the step in energy that a carrier meets in passing from the first layer into the second, as the mean of the superlattice's two interfaces. For electrons it is the second layer's conduction edge less the first's, and for holes the first layer's valence edge less the second's.", "barriers_eV": {"HSE06": {"electrons": 0.957, "holes": -1.487}, "HSE06 with spin–orbit coupling": {"electrons": 0.957, "holes": -1.633}}, "alignment_as_calculated": "of type II, with electrons in the first layer and holes in the second, whose edges lie 0.32 eV apart (within the method's error of touching)", "first_layer": {"material": "Hg0.0625Cd0.9375S", "cell": "one special quasirandom structure of 32 atoms", "unstrained_a_by_Vegards_law_A": 5.866, "mean_strain_in_plane_percent": 0.32, "strain_along_growth_axis_percent": -0.38, "mean_tensile_stress_in_plane_GPa": 0.3, "mean_bond_lengths_A": {"Cd–S": 2.541, "Hg–S": 2.563}, "band_gap_eV": {"HSE06": 1.961, "HSE06 with spin–orbit coupling": 1.957}, "HSE06_valleys_above_conduction_edge_eV": {"Γ": [0.0], "L": [1.93, 1.93, 1.98, 1.98], "X": [2.46, 2.46, 2.47], "Δ": [2.56, 2.56, 2.56]}, "splitting_of_top_two_valence_bands_from_its_parents_under_this_strain_eV": 0.02, "small_cells_own_highest_level_above_the_valence_edge_eV": 0.001, "structure_before_relaxing": {"cell_A": [[8.323, 0.0, 0.0], [0.0, 11.77, 0.0], [0.0, 0.0, 8.28]], "symbols": ["Hg", "S", "Cd", "S", "Cd", "S", "Cd", "S", "Cd", "S", "Cd", "S", "Cd", "S", "Cd", "S", "Cd", "S", "Cd", "S", "Cd", "S", "Cd", "S", "Cd", "S", "Cd", "S", "Cd", "S", "Cd", "S"], "positions_A": [[0.0, 0.0, 1.035], [0.0, 1.471, 3.105], [2.081, 2.942, 3.105], [2.081, 4.414, 1.035], [0.0, 0.0, 5.175], [0.0, 1.471, 7.245], [2.081, 2.942, 7.245], [2.081, 4.414, 5.175], [0.0, 5.885, 1.035], [0.0, 7.356, 3.105], [2.081, 8.828, 3.105], [2.081, 10.299, 1.035], [0.0, 5.885, 5.175], [0.0, 7.356, 7.245], [2.081, 8.828, 7.245], [2.081, 10.299, 5.175], [4.161, 0.0, 1.035], [4.161, 1.471, 3.105], [6.242, 2.942, 3.105], [6.242, 4.414, 1.035], [4.161, 0.0, 5.175], [4.161, 1.471, 7.245], [6.242, 2.942, 7.245], [6.242, 4.414, 5.175], [4.161, 5.885, 1.035], [4.161, 7.356, 3.105], [6.242, 8.828, 3.105], [6.242, 10.299, 1.035], [4.161, 5.885, 5.175], [4.161, 7.356, 7.245], [6.242, 8.828, 7.245], [6.242, 10.299, 5.175]]}, "structure_after_relaxing": {"cell_A": [[8.323, 0.0, 0.0], [0.0, 11.77, 0.0], [0.0, 0.0, 8.264]], "symbols": ["Hg", "S", "Cd", "S", "Cd", "S", "Cd", "S", "Cd", "S", "Cd", "S", "Cd", "S", "Cd", "S", "Cd", "S", "Cd", "S", "Cd", "S", "Cd", "S", "Cd", "S", "Cd", "S", "Cd", "S", "Cd", "S"], "positions_A": [[-0.0, -0.005, 1.033], [-0.0, 1.489, 3.116], [2.085, 2.941, 3.099], [2.081, 4.42, 1.033], [-0.0, -0.013, 5.165], [-0.0, 1.489, 7.214], [2.085, 2.941, 7.232], [2.081, 4.421, 5.165], [0.0, 5.88, 1.033], [0.0, 7.36, 3.099], [2.08, 8.819, 3.103], [2.097, 10.29, 1.033], [0.0, 5.879, 5.165], [0.0, 7.36, 7.231], [2.08, 8.819, 7.227], [2.082, 10.302, 5.165], [4.161, 0.003, 1.033], [4.161, 1.477, 3.1], [6.238, 2.941, 3.099], [6.242, 4.42, 1.033], [4.161, -0.005, 5.165], [4.161, 1.477, 7.23], [6.238, 2.941, 7.232], [6.241, 4.421, 5.165], [4.161, 5.882, 1.033], [4.161, 7.359, 3.1], [6.243, 8.819, 3.103], [6.226, 10.29, 1.033], [4.161, 5.881, 5.165], [4.161, 7.359, 7.231], [6.243, 8.819, 7.227], [6.241, 10.302, 5.165]]}}, "second_layer": {"material": "AlAs0.375Sb0.625", "cell": "one special quasirandom structure of 32 atoms", "unstrained_a_by_Vegards_law_A": 5.977, "mean_strain_in_plane_percent": -1.54, "strain_along_growth_axis_percent": 1.05, "mean_tensile_stress_in_plane_GPa": -2.0, "mean_bond_lengths_A": {"Al–As": 2.478, "Al–Sb": 2.631}, "band_gap_eV": {"HSE06": 1.431, "HSE06 with spin–orbit coupling": 1.28}, "HSE06_valleys_above_conduction_edge_eV": {"X": [0.19, 0.19, 0.0], "Δ": [0.27, 0.27, 0.09], "L": [0.72, 0.73, 0.48, 0.48], "Γ": [0.8]}, "splitting_of_top_two_valence_bands_from_its_parents_under_this_strain_eV": 0.122, "small_cells_own_highest_level_above_the_valence_edge_eV": 0.037, "structure_before_relaxing": {"cell_A": [[8.323, 0.0, 0.0], [0.0, 11.77, 0.0], [0.0, 0.0, 8.532]], "symbols": ["Al", "As", "Al", "As", "Al", "Sb", "Al", "As", "Al", "Sb", "Al", "Sb", "Al", "Sb", "Al", "As", "Al", "As", "Al", "Sb", "Al", "Sb", "Al", "As", "Al", "Sb", "Al", "Sb", "Al", "Sb", "Al", "Sb"], "positions_A": [[0.0, 0.0, 1.066], [0.0, 1.471, 3.199], [2.081, 2.942, 3.199], [2.081, 4.414, 1.066], [0.0, 0.0, 5.332], [0.0, 1.471, 7.465], [2.081, 2.942, 7.465], [2.081, 4.414, 5.332], [0.0, 5.885, 1.066], [0.0, 7.356, 3.199], [2.081, 8.828, 3.199], [2.081, 10.299, 1.066], [0.0, 5.885, 5.332], [0.0, 7.356, 7.465], [2.081, 8.828, 7.465], [2.081, 10.299, 5.332], [4.161, 0.0, 1.066], [4.161, 1.471, 3.199], [6.242, 2.942, 3.199], [6.242, 4.414, 1.066], [4.161, 0.0, 5.332], [4.161, 1.471, 7.465], [6.242, 2.942, 7.465], [6.242, 4.414, 5.332], [4.161, 5.885, 1.066], [4.161, 7.356, 3.199], [6.242, 8.828, 3.199], [6.242, 10.299, 1.066], [4.161, 5.885, 5.332], [4.161, 7.356, 7.465], [6.242, 8.828, 7.465], [6.242, 10.299, 5.332]]}, "structure_after_relaxing": {"cell_A": [[8.323, 0.0, 0.0], [0.0, 11.77, 0.0], [0.0, 0.0, 8.541]], "symbols": ["Al", "As", "Al", "As", "Al", "Sb", "Al", "As", "Al", "Sb", "Al", "Sb", "Al", "Sb", "Al", "As", "Al", "As", "Al", "Sb", "Al", "Sb", "Al", "As", "Al", "Sb", "Al", "Sb", "Al", "Sb", "Al", "Sb"], "positions_A": [[0.007, 0.162, 1.191], [0.033, 1.535, 3.249], [2.081, 2.949, 3.22], [2.081, 4.324, 1.108], [0.113, 0.049, 5.23], [0.034, 1.5, 7.445], [2.081, 3.112, 7.473], [2.081, 4.337, 5.308], [0.126, 5.802, 1.078], [0.042, 7.282, 3.237], [2.081, 8.907, 3.321], [2.081, 10.336, 1.094], [0.007, 5.692, 5.32], [0.04, 7.288, 7.434], [2.081, 8.953, 7.343], [2.081, 10.358, 5.298], [4.154, 0.162, 1.191], [4.128, 1.535, 3.249], [6.242, 2.853, 3.311], [6.242, 4.347, 1.096], [4.049, 0.049, 5.23], [4.127, 1.5, 7.445], [6.242, 3.015, 7.347], [6.242, 4.348, 5.288], [4.035, 5.802, 1.078], [4.119, 7.282, 3.237], [6.242, 8.784, 3.204], [6.242, 10.35, 1.103], [4.154, 5.692, 5.32], [4.122, 7.288, 7.434], [6.242, 8.838, 7.472], [6.242, 10.35, 5.305]]}}, "superlattice_before_relaxing": {"cell_A": [[8.323, 0.0, 0.0], [0.0, 11.77, 0.0], [0.0, 0.0, 33.611]], "symbols": ["Hg", "S", "Cd", "S", "Cd", "S", "Cd", "S", "Cd", "S", "Cd", "S", "Cd", "S", "Cd", "S", "Cd", "S", "Cd", "S", "Cd", "S", "Cd", "S", "Cd", "S", "Cd", "S", "Cd", "S", "Cd", "S", "Hg", "S", "Cd", "S", "Cd", "S", "Cd", "S", "Cd", "S", "Cd", "S", "Cd", "S", "Cd", "S", "Cd", "S", "Cd", "S", "Cd", "S", "Cd", "S", "Cd", "S", "Cd", "S", "Cd", "S", "Cd", "S", "Al", "As", "Al", "As", "Al", "Sb", "Al", "As", "Al", "Sb", "Al", "Sb", "Al", "Sb", "Al", "As", "Al", "As", "Al", "Sb", "Al", "Sb", "Al", "As", "Al", "Sb", "Al", "Sb", "Al", "Sb", "Al", "Sb", "Al", "As", "Al", "As", "Al", "Sb", "Al", "As", "Al", "Sb", "Al", "Sb", "Al", "Sb", "Al", "As", "Al", "As", "Al", "Sb", "Al", "Sb", "Al", "As", "Al", "Sb", "Al", "Sb", "Al", "Sb", "Al", "Sb"], "positions_A": [[0.0, 11.765, 1.033], [0.0, 1.489, 3.116], [2.085, 2.941, 3.099], [2.081, 4.42, 1.033], [0.0, 11.757, 5.165], [0.0, 1.489, 7.214], [2.085, 2.941, 7.232], [2.081, 4.421, 5.165], [0.0, 5.88, 1.033], [0.0, 7.36, 3.099], [2.08, 8.819, 3.103], [2.097, 10.29, 1.033], [0.0, 5.879, 5.165], [0.0, 7.36, 7.231], [2.08, 8.819, 7.227], [2.082, 10.302, 5.165], [4.161, 0.003, 1.033], [4.161, 1.477, 3.1], [6.238, 2.941, 3.099], [6.242, 4.42, 1.033], [4.161, 11.765, 5.165], [4.161, 1.477, 7.23], [6.238, 2.941, 7.232], [6.241, 4.421, 5.165], [4.161, 5.882, 1.033], [4.161, 7.359, 3.1], [6.243, 8.819, 3.103], [6.226, 10.29, 1.033], [4.161, 5.881, 5.165], [4.161, 7.359, 7.231], [6.243, 8.819, 7.227], [6.241, 10.302, 5.165], [0.0, 11.765, 9.297], [0.0, 1.489, 11.38], [2.085, 2.941, 11.363], [2.081, 4.42, 9.297], [0.0, 11.757, 13.43], [0.0, 1.489, 15.479], [2.085, 2.941, 15.496], [2.081, 4.421, 13.43], [0.0, 5.88, 9.297], [0.0, 7.36, 11.364], [2.08, 8.819, 11.367], [2.097, 10.29, 9.297], [0.0, 5.879, 13.43], [0.0, 7.36, 15.495], [2.08, 8.819, 15.492], [2.082, 10.302, 13.43], [4.161, 0.003, 9.297], [4.161, 1.477, 11.365], [6.238, 2.941, 11.363], [6.242, 4.42, 9.297], [4.161, 11.765, 13.43], [4.161, 1.477, 15.495], [6.238, 2.941, 15.496], [6.241, 4.421, 13.43], [4.161, 5.882, 9.297], [4.161, 7.359, 11.364], [6.243, 8.819, 11.367], [6.226, 10.29, 9.297], [4.161, 5.881, 13.43], [4.161, 7.359, 15.495], [6.243, 8.819, 15.492], [6.241, 10.302, 13.43], [0.007, 0.162, 17.719], [0.033, 1.535, 19.778], [2.081, 2.949, 19.748], [2.081, 4.324, 17.637], [0.113, 0.049, 21.759], [0.034, 1.5, 23.974], [2.081, 3.112, 24.002], [2.081, 4.337, 21.837], [0.126, 5.802, 17.607], [0.042, 7.282, 19.766], [2.081, 8.907, 19.85], [2.081, 10.336, 17.623], [0.007, 5.692, 21.848], [0.04, 7.288, 23.962], [2.081, 8.953, 23.872], [2.081, 10.358, 21.827], [4.154, 0.162, 17.719], [4.128, 1.535, 19.778], [6.242, 2.853, 19.84], [6.242, 4.347, 17.625], [4.049, 0.049, 21.759], [4.127, 1.5, 23.974], [6.242, 3.015, 23.876], [6.242, 4.348, 21.817], [4.035, 5.802, 17.607], [4.119, 7.282, 19.766], [6.242, 8.784, 19.733], [6.242, 10.35, 17.632], [4.154, 5.692, 21.848], [4.122, 7.288, 23.962], [6.242, 8.838, 24.001], [6.242, 10.35, 21.834], [0.007, 0.162, 26.261], [0.033, 1.535, 28.319], [2.081, 2.949, 28.29], [2.081, 4.324, 26.178], [0.113, 0.049, 30.3], [0.034, 1.5, 32.515], [2.081, 3.112, 32.543], [2.081, 4.337, 30.378], [0.126, 5.802, 26.148], [0.042, 7.282, 28.307], [2.081, 8.907, 28.391], [2.081, 10.336, 26.164], [0.007, 5.692, 30.39], [0.04, 7.288, 32.503], [2.081, 8.953, 32.413], [2.081, 10.358, 30.368], [4.154, 0.162, 26.261], [4.128, 1.535, 28.319], [6.242, 2.853, 28.381], [6.242, 4.347, 26.166], [4.049, 0.049, 30.3], [4.127, 1.5, 32.515], [6.242, 3.015, 32.417], [6.242, 4.348, 30.358], [4.035, 5.802, 26.148], [4.119, 7.282, 28.307], [6.242, 8.784, 28.274], [6.242, 10.35, 26.173], [4.154, 5.692, 30.39], [4.122, 7.288, 32.503], [6.242, 8.838, 32.542], [6.242, 10.35, 30.375]]}, "superlattice_after_relaxing": {"cell_A": [[8.323, 0.0, 0.0], [0.0, 11.77, 0.0], [0.0, 0.0, 33.611]], "symbols": ["Hg", "S", "Cd", "S", "Cd", "S", "Cd", "S", "Cd", "S", "Cd", "S", "Cd", "S", "Cd", "S", "Cd", "S", "Cd", "S", "Cd", "S", "Cd", "S", "Cd", "S", "Cd", "S", "Cd", "S", "Cd", "S", "Hg", "S", "Cd", "S", "Cd", "S", "Cd", "S", "Cd", "S", "Cd", "S", "Cd", "S", "Cd", "S", "Cd", "S", "Cd", "S", "Cd", "S", "Cd", "S", "Cd", "S", "Cd", "S", "Cd", "S", "Cd", "S", "Al", "As", "Al", "As", "Al", "Sb", "Al", "As", "Al", "Sb", "Al", "Sb", "Al", "Sb", "Al", "As", "Al", "As", "Al", "Sb", "Al", "Sb", "Al", "As", "Al", "Sb", "Al", "Sb", "Al", "Sb", "Al", "Sb", "Al", "As", "Al", "As", "Al", "Sb", "Al", "As", "Al", "Sb", "Al", "Sb", "Al", "Sb", "Al", "As", "Al", "As", "Al", "Sb", "Al", "Sb", "Al", "As", "Al", "Sb", "Al", "Sb", "Al", "Sb", "Al", "Sb"], "positions_A": [[-0.003, 11.812, 0.784], [-0.003, 1.259, 3.112], [2.075, 2.698, 3.033], [2.083, 4.277, 0.966], [0.003, 11.551, 5.174], [0.001, 1.265, 7.241], [2.083, 2.73, 7.216], [2.084, 4.182, 5.121], [0.007, 5.826, 0.992], [0.005, 7.153, 3.158], [2.074, 8.618, 3.01], [2.076, 10.135, 0.918], [0.004, 5.646, 5.205], [0.002, 7.135, 7.262], [2.079, 8.612, 7.188], [2.082, 10.083, 5.108], [4.164, -0.112, 0.958], [4.163, 1.258, 3.115], [6.246, 2.708, 3.02], [6.24, 4.277, 0.945], [4.159, 11.555, 5.191], [4.16, 1.257, 7.262], [6.239, 2.726, 7.193], [6.239, 4.19, 5.106], [4.155, 5.833, 1.001], [4.157, 7.166, 3.16], [6.249, 8.605, 3.076], [6.25, 10.128, 1.004], [4.158, 5.654, 5.201], [4.159, 7.136, 7.262], [6.243, 8.604, 7.214], [6.242, 10.089, 5.148], [0.002, 11.56, 9.347], [-0.002, 1.244, 11.466], [2.084, 2.7, 11.385], [2.081, 4.181, 9.315], [0.001, 11.522, 13.545], [0.03, 1.352, 15.588], [2.08, 2.933, 15.672], [2.081, 4.193, 13.45], [0.002, 5.658, 9.337], [-0.001, 7.144, 11.405], [2.08, 8.61, 11.357], [2.097, 10.071, 9.282], [0.004, 5.647, 13.459], [0.032, 7.14, 15.565], [2.08, 8.748, 15.632], [2.081, 10.069, 13.441], [4.159, -0.207, 9.346], [4.163, 1.231, 11.448], [6.238, 2.702, 11.339], [6.241, 4.189, 9.281], [4.16, 11.526, 13.541], [4.131, 1.352, 15.587], [6.242, 2.841, 15.545], [6.241, 4.204, 13.391], [4.158, 5.66, 9.337], [4.161, 7.143, 11.407], [6.242, 8.614, 11.365], [6.226, 10.076, 9.294], [4.157, 5.648, 13.461], [4.129, 7.14, 15.566], [6.242, 8.686, 15.624], [6.241, 10.063, 13.454], [0.004, 0.329, 17.648], [0.034, 1.726, 19.717], [2.081, 3.159, 19.786], [2.08, 4.529, 17.717], [0.11, 0.246, 21.711], [0.034, 1.699, 23.93], [2.081, 3.309, 24.004], [2.081, 4.545, 21.856], [0.106, 5.953, 17.524], [0.041, 7.478, 19.682], [2.081, 9.105, 19.912], [2.08, 10.531, 17.712], [0.004, 5.9, 21.793], [0.038, 7.49, 23.921], [2.081, 9.154, 23.905], [2.081, 10.56, 21.87], [4.157, 0.329, 17.648], [4.127, 1.726, 19.718], [6.242, 3.047, 19.889], [6.242, 4.51, 17.694], [4.051, 0.246, 21.714], [4.128, 1.697, 23.936], [6.241, 3.216, 23.902], [6.242, 4.549, 21.849], [4.055, 5.953, 17.524], [4.12, 7.478, 19.681], [6.242, 8.993, 19.757], [6.242, 10.535, 17.646], [4.157, 5.9, 21.793], [4.123, 7.49, 23.919], [6.242, 9.04, 24.026], [6.242, 10.547, 21.858], [0.007, 0.358, 26.211], [0.033, 1.743, 28.255], [2.083, 3.158, 28.281], [2.081, 4.53, 26.17], [0.106, 0.23, 30.197], [0.013, 1.745, 32.345], [2.119, 3.251, 32.519], [2.084, 4.536, 30.384], [0.127, 6.006, 26.109], [0.048, 7.474, 28.277], [2.081, 9.108, 28.442], [2.08, 10.53, 26.2], [0.001, 5.894, 30.366], [0.019, 7.498, 32.45], [2.082, 9.106, 32.478], [2.087, 10.561, 30.43], [4.154, 0.357, 26.222], [4.128, 1.741, 28.268], [6.24, 3.059, 28.406], [6.242, 4.554, 26.189], [4.056, 0.26, 30.236], [4.147, 1.642, 32.469], [6.203, 3.225, 32.514], [6.238, 4.535, 30.417], [4.035, 6.005, 26.106], [4.115, 7.478, 28.269], [6.244, 8.974, 28.318], [6.242, 10.542, 26.206], [4.161, 5.9, 30.356], [4.143, 7.495, 32.45], [6.242, 9.03, 32.613], [6.237, 10.547, 30.426]]}, "run_times": ["r²SCAN+rVV10 relaxation of a strained layer in VASP, 2 runs (32 atoms): 1,399 to 1,573 s each on 16 vCPUs (AMD EPYC).", "r²SCAN and HSE06 levels of a strained layer in VASP, 2 runs (32 atoms): 687 to 2,013 s each on 16 vCPUs (AMD EPYC).", "r²SCAN levels of a strained layer, without and with spin–orbit coupling, in VASP, 2 runs (32 atoms): 517 to 784 s each on 16 vCPUs (AMD EPYC, Intel Xeon).", "r²SCAN relaxation of the superlattice in VASP (128 atoms): 3,845 s on 60 vCPUs (AMD EPYC)."]}